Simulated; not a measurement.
{"formula": "GeAsSe", "space_group": "C2/m", "property": "lattice thermal conductivity", "of": {"temperature_K": 600}, "method": {"name": "the phonons' Boltzmann equation with three-phonon, four-phonon and isotope scattering, and wave-like tunnelling between branches, on forces from r²SCAN+rVV10", "program": "The DFT code, phono3py 4.13 and FourPhonon 1.3, with our own scripts for the force constants", "known_error": "In our test of r²SCAN+rVV10 near 300 K on 14 crystals of layers or chains, and none of molecules, it was typically a factor of 1.4 from the measured value, and mostly too high."}, "notes": ["The crystal is taken as perfectly ordered, and any mixing of its elements on one kind of site, as in a solid solution, would usually lower the conductivity, and greatly if their masses differ widely.", "The conductivity is a mean over directions, for the perfect lattice as it is at 0 K, whether or not that survives to this temperature.", "The force constants were fitted to the forces in 244 randomly displaced supercells, with Born charges found by perturbation theory with r²SCAN.", "Across weak bonds the value is the least sure: in three layered crystals, other random supercells moved it by 11 to 24%, and the ratio of the best direction to the worst by up to 37%.", "The strongest bonds set the cubic forces' share, which says little of a loosely held atom.", "The carriers' medians are weighted by the heat that each mode carries, and that of the free path needn't be the product of the other two. These medians follow whichever modes still carry the heat, so more scattering can raise them.", "The carriers' speed along a direction is only its part that way, and the figures that name no direction are of the mean.", "Branches are counted from the lowest at each wavevector.", "The phonons' mesh has 1,870 wavevectors, and a listed mode's share of the heat is that of all its equivalent wavevectors together. The modes nearest Γ also stand for the longer waves that the mesh misses, so their shares, and those of the lowest frequencies, depend on the mesh. The four-phonon rates are sampled at random, so the lifetime and share of a mode that is scattered mostly that way can be far off.", "Tunnelling between branches is in the conductivity, and is left out of the shares of the heat and of the medians.", "The grains' walls are taken to scatter every phonon. The values by axis within one grain have the bulk crystal's tunnelling.", "Wavevectors q are in the reciprocal axes of the conventional cell."], "caution": "The crystal's structure or ground state is in some doubt; see the notes after the results.", "structure": {"cell": {"a": 11.511, "b": 3.84, "c": 6.773, "beta": 93.78}, "sites": [["Ge", "4i", 0.0514, 0, 0.2916], ["As", "4i", 0.4003, 0, 0.9192], ["Se", "4i", 0.1454, 0, 0.6151]], "relaxed_in": "r²SCAN+rVV10", "starting_structure": "a calculated one from the Alexandria database"}, "values": {"conductivity_W_per_m_K": 3.4, "conductivity_by_axis_W_per_m_K": {"a": 0.71, "b": 6.9, "c": 2.4}, "isotopically_pure_conductivity_W_per_m_K": 3.4, "conductivity_in_100_nm_grains_W_per_m_K": 2.7, "conductivity_by_axis_within_one_100_nm_grain_W_per_m_K": {"a": 0.55, "b": 5.8, "c": 1.8}, "frequency_below_which_heat_is_carried_in_100_nm_grains_cm-1": {"50%": 59, "90%": 117}, "percent_of_heat_by_the_lowest_three_branches_in_100_nm_grains": 55, "lattice_thermal_diffusivity_mm2_per_s": 2.0, "isochoric_heat_capacity_MJ_per_m3_K": 1.64, "heat_carriers": {"median_free_path_nm": 14, "median_speed_km_per_s": 2.0, "median_lifetime_ps": 7.1, "percent_of_heat_capacity_that_carries_half_the_heat": 4.7}, "heat_carriers_along_the_best_direction": {"median_speed_km_per_s": 2.0, "median_lifetime_ps": 5.6, "percent_of_heat_capacity_that_carries_half_the_heat": 4.1}, "heat_carriers_along_the_worst_direction": {"median_speed_km_per_s": 1.1, "median_lifetime_ps": 12, "percent_of_heat_capacity_that_carries_half_the_heat": 0.47}, "frequency_below_which_heat_is_carried_cm-1": {"50%": 53, "90%": 111}, "percent_of_heat_by_frequency_cm-1": {"0 to 20": 11, "20 to 40": 25, "40 to 60": 22, "60 to 80": 16, "80 to 100": 12, "100 to 120": 8, "120 to 140": 4, "over 140": 3}, "percent_of_heat_by_branch": {"1": 19, "2": 23, "3": 19, "4": 6, "5": 8, "6": 9, "7 to 18": 17}, "modes_that_carry_the_most_heat": [{"branch": 3, "at": "q = (0, 1/17, 1/11)", "equivalent_wavevectors": 4, "frequency_cm-1": 27, "speed_km_per_s": 3.8, "lifetime_ps": 33, "percent_of_heat": 1.4}, {"branch": 3, "at": "q = (1/5, 1/17, 0)", "equivalent_wavevectors": 4, "frequency_cm-1": 23, "speed_km_per_s": 3.9, "lifetime_ps": 28, "percent_of_heat": 1.4}, {"branch": 3, "at": "q = (0, 0, 1/11)", "equivalent_wavevectors": 2, "frequency_cm-1": 17, "speed_km_per_s": 3.8, "lifetime_ps": 62, "percent_of_heat": 1.3}, {"branch": 2, "at": "q = (0, 0, 1/11)", "equivalent_wavevectors": 2, "frequency_cm-1": 9, "speed_km_per_s": 2.1, "lifetime_ps": 200, "percent_of_heat": 1.3}, {"branch": 3, "at": "q = (0, 1/17, 0)", "equivalent_wavevectors": 2, "frequency_cm-1": 22, "speed_km_per_s": 4.2, "lifetime_ps": 30, "percent_of_heat": 1.0}, {"branch": 2, "at": "q = (0, 1/17, 0)", "equivalent_wavevectors": 2, "frequency_cm-1": 11, "speed_km_per_s": 2.1, "lifetime_ps": 110, "percent_of_heat": 0.9}, {"branch": 3, "at": "q = (1/5, 1/17, −1/11)", "equivalent_wavevectors": 4, "frequency_cm-1": 28, "speed_km_per_s": 3.6, "lifetime_ps": 22, "percent_of_heat": 0.8}, {"branch": 2, "at": "q = (0, 1/17, 1/11)", "equivalent_wavevectors": 4, "frequency_cm-1": 17, "speed_km_per_s": 2.5, "lifetime_ps": 40, "percent_of_heat": 0.8}], "heat_capacity_weighted_anharmonic_linewidth_percent_of_frequency": 1.9, "cubic_forces_at_classical_thermal_displacements_percent_of_harmonic": 23, "four_phonon_percent_of_heat_carrying_phonons_scattering": 24, "tunnelling_percent_of_conductivity": 2}, "ground_state": {"method": "r²SCAN+rVV10", "program": "dft", "energy_above_hull_meV_per_atom": 59, "magnetic_order": "none"}, "notes_on_the_results": {"notes": ["The conductivity would be 49% higher without four-phonon scattering, and 7% lower in the relaxation-time approximation. The rise without four-phonon scattering is more than those collisions' share suggests, partly since it rests on modes with little other scattering, which are sampled coarsely.", "Our own correction for the longest sound waves, which phono3py's mesh samples poorly, gives 5% of the conductivity.", "By the fitted force constants, the lowest optical mode at Γ is 44 cm⁻¹, moving the atoms mostly along b, with 94% of its kinetic energy on Se; and the lowest mode of the waves that double the cell, at the zone-boundary point q = (1, 0, 0), is 18 cm⁻¹, moving the atoms mostly along b, with 35% of its kinetic energy on As, 34% on Ge and 30% on Se. Under 40 cm⁻¹ the fit can be off by tens of cm⁻¹, and can hide a weak instability.", "A separate calculation of its harmonic spectrum, by frozen waves, found no imaginary mode at its own wavevectors.", "The remaining notes are on the crystal's structure and ground state.", "The crystal lies 59 meV per atom above another structure of this formula, a measured one (COD 1524563) in space group Pnna.", "At its size, the gap in r²SCAN+rVV10 is typically 20 to 40% too narrow, by our tests, and can be under half the real one."]}, "run_times": {"this_property": ["Drawing of randomly displaced supercells: 2 s on 4 vCPUs (AMD EPYC).", "r²SCAN+rVV10 single point, 100 runs: from 8 s (30 atoms, 9 k-points) to 23 s (30 atoms, 32 k-points) on 16 vCPUs (AMD EPYC), summing to 20 min.", "r²SCAN+rVV10 single point, 148 runs: from 14 s (18 atoms, 12 k-points) to 1.7 min (30 atoms, 2×2×2 k-mesh) on 4 vCPUs, summing to 70 min.", "r²SCAN DFPT permittivity and Born charges with their ground state (6 atoms, 288 k-points, further k-points of its own for the field's response): 52 s on 16 vCPUs (AMD EPYC).", "phono3py and FourPhonon, phonon Boltzmann transport with three-phonon scattering and randomly sampled four-phonon processes, after a fit of force constants to given forces (6 atoms, 1,870 three-phonon q-points): 3.9 min on 16 vCPUs (AMD EPYC).", "Together these used 11 vCPU-hours."]}}